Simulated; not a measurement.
{"material": "amorphous La₀.₉Ti₀.₁O₁.₅₅ on monolayer WSe₂", "family": "amorphous insulators on monolayer channels", "design": {"channel": "WSe2", "host": "La", "guest": "Ti", "share": 0.1, "nitrogen": 0}, "what": "one periodic stack of amorphous La₀.₉Ti₀.₁O₁.₅₅ and monolayer WSe₂, with two interfaces", "formula": "La38Ti4W12H8O69Se24", "method": "A stack is periodic, with one perfect trigonal prismatic sheet of 12 formula units between the two faces of a film of the insulator. The film was melted and quenched alone by the learned potential PET-MAD, with every mass set to 25 u, and four hydrogens on each face, which extra anions balance (two H₂O in an oxide). Restraints kept it within 21 Å, the anions apart, and each hydrogen on an anion near its face. That potential, with D3's dispersion, laid the sheet on the film and set the stack's height. Then r²SCAN+rVV10 relaxed its atoms for up to about eight steps at Γ, and r²SCAN at one other k-point lined up the sheet and the film's middle by the potentials at their atoms. The insulator's edges are medians over 6 cells of the glass alone, which PET-MAD quenched and r²SCAN relaxed. They are from PBE0 with 1/ε∞ of exact exchange, in one snapshot of PET-MAD's zero-point and 300 K vibrations. The sheet is cut from the 2H crystal, as r²SCAN+rVV10 relaxes that. Its edges are the free sheet's in HSE06, each moved as spin–orbit coupling moves r²SCAN's. The code is our DFT code, but for the crystal, the spin–orbit shifts and the glass's ε∞, which are VASP's.", "check_against_measurements": {"summary": "This method failed its check, against 20 barriers for holes by photoemission on MoS₂ and WS₂ of one or more layers. A change of insulator was 1.31 eV off (root mean square), where 0.5 was allowed and predicting no change gives 1.28. The values were 1.0 eV off, and the worst, one each of TiO₂ and ZnO, 2.5 eV. Three changes of channel on silica were 0.95 eV off, against 0.57. Six conduction edges by internal photoemission were from 0.4 eV too low to 1.4 eV too high. These figures are from before hydrogen was tethered to the anions in the melt. The channel's gap, which the barrier for electrons subtracts, is unchecked, as are the density, the permittivity and the bonds.", "properties": {}}, "caveats": ["The barriers rest on the dipoles of the film's faces, which the potential and the assumed amount of hydrogen set, and the standard errors leave that out. The potential feels no long-range field, and nothing keeps a film unpolarised. So a stack's barriers are for the film's middle, between faces whose own can differ by 2 eV. An insulator that is grown on a sheet may meet it quite differently, and its screening of the sheet's gap isn't included.", "A stack has a gap if r²SCAN gives it over 0.3 eV at its one k-point. The others are averaged in, and the mean is unsound if they are the majority.", "By our own rule, a cell is partly crystallised if its cations' strongest Bragg peak is over half a perfect crystal's. Glassy ones have 0.15 to 0.4 of it, and some lie between.", "The hybrid's gaps of these glasses can miss those of real films by about 2 eV either way. Silica's is 9.9 eV against a measured 8.9 (Afanas'ev and Stesmans, 2000).", "The quick quench leaves defects in some films, such as molecules of water, or silicon with under four anions."], "this_stack": {"electron_barrier_ev": 2.842, "hole_barrier_ev": 0.514, "r2scan_gap_at_one_k_point_ev": 1.418}, "mean_of_all_stacks": {"electron_barrier_ev": 3.051, "hole_barrier_ev": 0.302, "percent_with_a_gap": 100.0}, "partly_crystallised": false, "strongest_bragg_peak_of_the_cations": 0.391, "closest_pair_across_without_hydrogen": {"atoms": "Se–O", "angstrom": 3.04}, "hydrogens_on_no_anion": 0, "oxygens_with_two_or_more_hydrogens": 0, "quench_ps": 15.6, "structure_from_learned_potential": {"lattice_angstrom": [[11.424, 0.0, 0.0], [-5.712, 9.894, 0.0], [0.0, 0.0, 25.793]], "sites_fractional": [["W", 0.1784, 0.6338, 0.0602], ["Se", 0.8449, 0.2986, 0.9985], ["Se", 0.8448, 0.3017, 0.1269], ["W", 0.3443, 0.9652, 0.0601], ["Se", 0.0112, 0.6323, 0.9955], ["Se", 0.0124, 0.6345, 0.1243], ["W", 0.1791, 0.1355, 0.061], ["Se", 0.8438, 0.8011, 0.996], ["Se", 0.8444, 0.7978, 0.1249], ["W", 0.3448, 0.4677, 0.0608], ["Se", 0.0123, 0.1351, 0.9979], ["Se", 0.0134, 0.1341, 0.1268], ["W", 0.5089, 0.7977, 0.0618], ["Se", 0.1765, 0.4651, 0.9966], ["Se", 0.1793, 0.469, 0.1259], ["W", 0.5114, 0.3028, 0.0602], ["Se", 0.1785, 0.9678, 0.9961], ["Se", 0.1766, 0.9651, 0.1233], ["W", 0.6768, 0.6332, 0.0602], ["Se", 0.3444, 0.3014, 0.9959], ["Se", 0.3453, 0.3019, 0.1252], ["W", 0.8471, 0.9675, 0.062], ["Se", 0.5098, 0.6336, 0.996], ["Se", 0.5114, 0.6327, 0.1258], ["W", 0.6787, 0.1341, 0.0625], ["Se", 0.3457, 0.7995, 0.9956], ["Se", 0.3429, 0.7996, 0.1256], ["W", 0.8447, 0.4672, 0.0609], ["Se", 0.5128, 0.1338, 0.9973], ["Se", 0.5093, 0.1354, 0.124], ["W", 0.0104, 0.7989, 0.0596], ["Se", 0.6786, 0.4671, 0.9957], ["Se", 0.6778, 0.4679, 0.1247], ["W", 0.0118, 0.3005, 0.0625], ["Se", 0.6778, 0.9646, 0.9997], ["Se", 0.6781, 0.9657, 0.1263], ["La", 0.8031, 0.4078, 0.5632], ["La", 0.7102, 0.1054, 0.2881], ["O", 0.9807, 0.1787, 0.5832], ["La", 0.6415, 0.5184, 0.4554], ["O", 0.5132, 0.0042, 0.2308], ["La", 0.0028, 0.3617, 0.7312], ["O", 0.1054, 0.2573, 0.7792], ["O", 0.7142, 0.9799, 0.4346], ["O", 0.6179, 0.2113, 0.6186], ["La", 0.1316, 0.0919, 0.5904], ["La", 0.8592, 0.0717, 0.5071], ["O", 0.7589, 0.1813, 0.8068], ["O", 0.2978, 0.6047, 0.3029], ["O", 0.557, 0.9038, 0.844], ["O", 0.2021, 0.6013, 0.7565], ["La", 0.6532, 0.9813, 0.76], ["La", 0.4854, 0.44, 0.5854], ["La", 0.7947, 0.7675, 0.628], ["O", 0.1781, 0.3114, 0.3269], ["O", 0.1987, 0.7738, 0.8473], ["O", 0.9037, 0.3606, 0.8757], ["O", 0.2756, 0.137, 0.7443], ["La", 0.0848, 0.8154, 0.3763], ["La", 0.514, 0.7545, 0.5564], ["O", 0.8359, 0.4642, 0.4736], ["La", 0.3555, 0.6836, 0.8291], ["La", 0.3542, 0.3671, 0.7359], ["O", 0.1329, 0.8049, 0.2823], ["O", 0.5866, 0.4666, 0.7616], ["Ti", 0.6795, 0.6644, 0.7682], ["La", 0.3593, 0.8261, 0.2924], ["La", 0.7004, 0.0914, 0.887], ["O", 0.5139, 0.6733, 0.7597], ["Ti", 0.0118, 0.8728, 0.4916], ["O", 0.3188, 0.1146, 0.2282], ["O", 0.3028, 0.0279, 0.594], ["La", 0.1228, 0.4164, 0.5988], ["O", 0.9901, 0.5729, 0.373], ["O", 0.9148, 0.362, 0.6434], ["O", 0.7332, 0.5407, 0.6066], ["La", 0.6959, 0.4249, 0.6883], ["O", 0.9876, 0.3029, 0.4582], ["La", 0.7177, 0.3614, 0.811], ["O", 0.8802, 0.0315, 0.2964], ["La", 0.1943, 0.7821, 0.5805], ["La", 0.4973, 0.1133, 0.5395], ["O", 0.8635, 0.5911, 0.2358], ["O", 0.6124, 0.6355, 0.3795], ["O", 0.5832, 0.9018, 0.3344], ["O", 0.8905, 0.4864, 0.7512], ["O", 0.5259, 0.188, 0.8659], ["La", 0.2951, 0.0236, 0.819], ["O", 0.9849, 0.8369, 0.5599], ["O", 0.7376, 0.9202, 0.5747], ["La", 0.7621, 0.1148, 0.6311], ["La", 0.0663, 0.5582, 0.462], ["O", 0.047, 0.5496, 0.5497], ["La", 0.7787, 0.469, 0.3228], ["O", 0.1928, 0.7662, 0.6677], ["La", 0.0892, 0.7221, 0.7487], ["O", 0.8772, 0.0564, 0.8795], ["La", 0.1477, 0.1263, 0.2853], ["La", 0.4035, 0.4922, 0.3445], ["Ti", 0.9718, 0.7746, 0.2584], ["La", 0.757, 0.253, 0.432], ["La", 0.4737, 0.8818, 0.4292], ["O", 0.736, 0.1822, 0.5256], ["O", 0.2689, 0.4816, 0.8635], ["O", 0.0025, 0.9642, 0.6568], ["O", 0.3449, 0.9147, 0.7584], ["O", 0.2156, 0.4242, 0.6796], ["O", 0.549, 0.6535, 0.6286], ["O", 0.2569, 0.3328, 0.5514], ["O", 0.3981, 0.3624, 0.4187], ["O", 0.304, 0.6553, 0.5989], ["La", 0.0128, 0.0367, 0.7384], ["La", 0.2069, 0.3194, 0.4633], ["O", 0.4078, 0.8714, 0.5186], ["O", 0.5371, 0.5935, 0.5114], ["O", 0.0576, 0.896, 0.7949], ["O", 0.6438, 0.3598, 0.3905], ["O", 0.5464, 0.9392, 0.6739], ["O", 0.5682, 0.3437, 0.5219], ["La", 0.09, 0.4471, 0.3389], ["O", 0.8858, 0.7488, 0.3206], ["O", 0.2336, 0.5112, 0.4144], ["O", 0.3028, 0.8508, 0.3761], ["O", 0.488, 0.0942, 0.3177], ["O", 0.1768, 0.0474, 0.3605], ["La", 0.4089, 0.1733, 0.3887], ["O", 0.8383, 0.2939, 0.3388], ["O", 0.8755, 0.8024, 0.4441], ["La", 0.3684, 0.6962, 0.6862], ["O", 0.1193, 0.8049, 0.4724], ["O", 0.8607, 0.1199, 0.7099], ["O", 0.4532, 0.328, 0.6653], ["O", 0.6018, 0.2233, 0.7367], ["La", 0.8961, 0.8743, 0.8569], ["O", 0.5196, 0.0963, 0.4434], ["O", 0.7847, 0.6764, 0.7111], ["O", 0.0823, 0.0601, 0.4936], ["O", 0.4357, 0.3001, 0.3033], ["O", 0.6664, 0.2968, 0.2551], ["Ti", 0.4878, 0.1984, 0.2657], ["O", 0.9931, 0.9268, 0.2335], ["O", 0.7509, 0.6548, 0.8301], ["O", 0.792, 0.8772, 0.7781], ["La", 0.421, 0.0767, 0.686], ["La", 0.0864, 0.28, 0.8664], ["La", 0.7604, 0.856, 0.3707], ["O", 0.1556, 0.0974, 0.8767], ["H", 0.8834, 0.9744, 0.2685], ["H", 0.5259, 0.9898, 0.1949], ["H", 0.2896, 0.0438, 0.2026], ["H", 0.8165, 0.5444, 0.2047], ["H", 0.1772, 0.0999, 0.913], ["H", 0.5065, 0.2212, 0.8972], ["H", 0.9349, 0.4259, 0.9035], ["H", 0.1389, 0.7363, 0.8765]]}, "structure_after_r2scan": {"lattice_angstrom": [[11.424, 0.0, 0.0], [-5.712, 9.894, 0.0], [0.0, 0.0, 25.793]], "sites_fractional": [["W", 0.1834, 0.5937, 0.059], ["Se", 0.8516, 0.2608, 0.9972], ["Se", 0.8504, 0.2617, 0.1255], ["W", 0.3497, 0.9268, 0.0598], ["Se", 0.0168, 0.5941, 0.9945], ["Se", 0.0183, 0.5951, 0.1241], ["W", 0.1842, 0.0947, 0.0605], ["Se", 0.8512, 0.7631, 0.9942], ["Se", 0.8498, 0.7602, 0.1236], ["W", 0.3506, 0.4292, 0.0589], ["Se", 0.0188, 0.0954, 0.9955], ["Se", 0.0185, 0.0947, 0.1259], ["W", 0.5161, 0.7601, 0.0597], ["Se", 0.182, 0.4261, 0.9946], ["Se", 0.1853, 0.429, 0.1247], ["W", 0.5176, 0.2622, 0.0594], ["Se", 0.1844, 0.9288, 0.9948], ["Se", 0.1823, 0.9258, 0.1244], ["W", 0.683, 0.5948, 0.0584], ["Se", 0.3502, 0.2612, 0.9948], ["Se", 0.3517, 0.2644, 0.1239], ["W", 0.8531, 0.9296, 0.0601], ["Se", 0.5161, 0.5953, 0.9936], ["Se", 0.5174, 0.5941, 0.124], ["W", 0.6828, 0.094, 0.061], ["Se", 0.3503, 0.7608, 0.9943], ["Se", 0.3487, 0.7594, 0.1243], ["W", 0.8504, 0.4285, 0.0599], ["Se", 0.5163, 0.0937, 0.9957], ["Se", 0.515, 0.0956, 0.1247], ["W", 0.0172, 0.761, 0.0591], ["Se", 0.6846, 0.4278, 0.9941], ["Se", 0.6833, 0.4293, 0.1238], ["W", 0.0181, 0.2602, 0.0609], ["Se", 0.6844, 0.9272, 0.9961], ["Se", 0.6849, 0.9267, 0.1247], ["La", 0.8097, 0.4258, 0.563], ["La", 0.6882, 0.1042, 0.2915], ["O", 0.9827, 0.2005, 0.5779], ["La", 0.6413, 0.5318, 0.4549], ["O", 0.5181, 0.9601, 0.2292], ["La", 0.0094, 0.3814, 0.73], ["O", 0.1134, 0.277, 0.7792], ["O", 0.6974, 0.9672, 0.4384], ["O", 0.624, 0.2285, 0.6186], ["La", 0.1321, 0.1071, 0.5879], ["La", 0.8561, 0.0836, 0.5047], ["O", 0.7691, 0.1985, 0.8132], ["O", 0.2723, 0.5932, 0.3034], ["O", 0.5578, 0.9181, 0.848], ["O", 0.2034, 0.6194, 0.7571], ["La", 0.6501, 0.0077, 0.7612], ["La", 0.4909, 0.4538, 0.5859], ["La", 0.7979, 0.7828, 0.6276], ["O", 0.1678, 0.3091, 0.335], ["O", 0.2031, 0.7942, 0.8488], ["O", 0.8973, 0.381, 0.8824], ["O", 0.2787, 0.1465, 0.7437], ["La", 0.0748, 0.8212, 0.3739], ["La", 0.5174, 0.7699, 0.5561], ["O", 0.8379, 0.4857, 0.473], ["La", 0.3558, 0.7027, 0.8293], ["La", 0.3572, 0.3812, 0.7355], ["O", 0.131, 0.8258, 0.2762], ["O", 0.5917, 0.4816, 0.7637], ["Ti", 0.6791, 0.6772, 0.7697], ["La", 0.3434, 0.815, 0.2937], ["La", 0.6993, 0.1034, 0.8907], ["O", 0.5126, 0.682, 0.7613], ["Ti", 0.0082, 0.8857, 0.4904], ["O", 0.3057, 0.1104, 0.2251], ["O", 0.3062, 0.0469, 0.5936], ["La", 0.1309, 0.4355, 0.5991], ["O", 0.9736, 0.5777, 0.3688], ["O", 0.9222, 0.3822, 0.6436], ["O", 0.7389, 0.5555, 0.6077], ["La", 0.7008, 0.4379, 0.6893], ["O", 0.9867, 0.3259, 0.4439], ["La", 0.7216, 0.3783, 0.8135], ["O", 0.867, 0.0388, 0.2967], ["La", 0.1989, 0.8002, 0.5811], ["La", 0.5004, 0.1287, 0.5393], ["O", 0.8613, 0.6011, 0.2326], ["O", 0.6168, 0.6327, 0.3731], ["O", 0.5651, 0.8953, 0.3388], ["O", 0.894, 0.5033, 0.7531], ["O", 0.5281, 0.2035, 0.8691], ["La", 0.3017, 0.0396, 0.8178], ["O", 0.9857, 0.8494, 0.5591], ["O", 0.7414, 0.9366, 0.5734], ["La", 0.7699, 0.1309, 0.631], ["La", 0.069, 0.5818, 0.4605], ["O", 0.0555, 0.5653, 0.5474], ["La", 0.7668, 0.4818, 0.3213], ["O", 0.2, 0.7953, 0.67], ["La", 0.0868, 0.7365, 0.7489], ["O", 0.8837, 0.0765, 0.892], ["La", 0.1344, 0.132, 0.2875], ["La", 0.3933, 0.5028, 0.3469], ["Ti", 0.9651, 0.7867, 0.2549], ["La", 0.7514, 0.2727, 0.432], ["La", 0.4605, 0.8848, 0.4306], ["O", 0.7397, 0.2004, 0.5232], ["O", 0.2533, 0.5076, 0.8734], ["O", 0.9971, 0.9879, 0.6553], ["O", 0.3691, 0.9334, 0.7612], ["O", 0.2208, 0.4397, 0.6803], ["O", 0.5541, 0.6688, 0.6271], ["O", 0.261, 0.3461, 0.5534], ["O", 0.3914, 0.3703, 0.4206], ["O", 0.3079, 0.6747, 0.6013], ["La", 0.013, 0.0521, 0.7382], ["La", 0.2084, 0.3409, 0.465], ["O", 0.4027, 0.8843, 0.5212], ["O", 0.5356, 0.6051, 0.5117], ["O", 0.0598, 0.9104, 0.7953], ["O", 0.6347, 0.3683, 0.3891], ["O", 0.5527, 0.9569, 0.6732], ["O", 0.5723, 0.358, 0.521], ["La", 0.0667, 0.4329, 0.3481], ["O", 0.8822, 0.7626, 0.3171], ["O", 0.2463, 0.5375, 0.4193], ["O", 0.2853, 0.8405, 0.376], ["O", 0.4678, 0.0927, 0.3127], ["O", 0.1712, 0.0513, 0.3588], ["La", 0.4013, 0.1832, 0.389], ["O", 0.822, 0.2987, 0.3371], ["O", 0.8712, 0.8122, 0.4429], ["La", 0.375, 0.7183, 0.6877], ["O", 0.1196, 0.8243, 0.4698], ["O", 0.8618, 0.1395, 0.7114], ["O", 0.4584, 0.3404, 0.6665], ["O", 0.6111, 0.2355, 0.7393], ["La", 0.8974, 0.892, 0.8558], ["O", 0.5116, 0.1035, 0.4418], ["O", 0.7882, 0.6971, 0.7129], ["O", 0.0785, 0.073, 0.4921], ["O", 0.4233, 0.3123, 0.303], ["O", 0.6472, 0.2979, 0.2514], ["Ti", 0.4704, 0.2089, 0.2654], ["O", 0.9783, 0.9359, 0.2296], ["O", 0.7515, 0.6712, 0.8326], ["O", 0.7935, 0.8985, 0.7815], ["La", 0.424, 0.0912, 0.6846], ["La", 0.0802, 0.2984, 0.8645], ["La", 0.7484, 0.8586, 0.3706], ["O", 0.1665, 0.1257, 0.8743], ["H", 0.8708, 0.9842, 0.268], ["H", 0.5389, 0.9234, 0.1992], ["H", 0.2672, 0.0132, 0.223], ["H", 0.8112, 0.5463, 0.2035], ["H", 0.1937, 0.1343, 0.9102], ["H", 0.5034, 0.2413, 0.8976], ["H", 0.9396, 0.4566, 0.906], ["H", 0.1345, 0.75, 0.8749]]}, "definitions": "The barrier for holes is the channel's valence edge less the insulator's, and that for electrons is the insulator's conduction edge less the channel's. By our own rule, the glass's valence edge passes over one filled level for every 20 anions, which in oxides usually puts it 0.2 to 0.7 eV under the highest, and with nitrogen can put it further. Its conduction edge passes over up to as many empty levels that are spread over fewer than ten atoms.", "run_times": ["r²SCAN and HSE06 on the channel in our DFT code, 2 runs (3 to 12 atoms): 24 to 45 s each on 16 vCPUs (AMD EPYC, Intel Xeon).", "melt, quench and vibrations of the glass with PET-MAD, 6 runs (92 atoms): 1,781 to 1,910 s each on 4 vCPUs (AMD EPYC).", "r²SCAN relaxation of the glass in our DFT code, 6 runs (92 atoms): 167 to 620 s each on 16 vCPUs (AMD EPYC).", "levels of the glass in our DFT code, once with HSE06 and twice with dielectric-dependent PBE0, 6 runs (92 atoms): 241 to 458 s each on 16 vCPUs (AMD EPYC, Intel Xeon).", "melt and quench of the film with PET-MAD, 16 runs (119 atoms): 1,855 to 2,255 s each on 4 vCPUs (AMD EPYC).", "relaxation of the sheet on the film with PET-MAD and D3, 16 runs (155 atoms): 254 to 680 s each on 4 vCPUs (AMD EPYC).", "r²SCAN+rVV10 relaxation of the stack in our DFT code, 15 runs (155 atoms): 105 to 240 s each on 16 vCPUs (AMD EPYC, Intel Xeon).", "r²SCAN+rVV10 relaxation of the stack in our DFT code, with no result as it stopped with an error, 2 runs: 330 to 452 s each on 16 vCPUs (AMD EPYC)."]}